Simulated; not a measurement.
{"formula": "SrCaGe4", "space_group": "F-43m", "property": "effective masses", "method": {"name": "r²SCAN without spin–orbit coupling or phonons, as the bare bands' conductivity masses, averaged over each edge's carriers at 300 K", "program": "The DFT code and BoltzTraP2 26.3.1"}, "notes": ["The distance to the next band is the least at one k-point, among the states within 0.1 eV of the edge."], "caution": "Some of these results are doubtful; see the notes after them.", "values": {"electron_mass_mₑ": 0.12, "electron_density_of_states_mass_mₑ": 0.35, "effective_density_of_conduction_states_at_300_K_per_cm3": 5.2e+18, "conduction_bottom_at": "X", "distance_to_the_next_conduction_band_eV": 0.0, "hole_mass_mₑ": 0.062, "hole_density_of_states_mass_mₑ": 0.13, "effective_density_of_valence_states_at_300_K_per_cm3": 1.1e+18, "valence_top_at": "L", "distance_to_the_next_valence_band_eV": 0.44}, "structure": {"cell": {"a": 8.231}, "sites": [["Sr", "4a", 0, 0, 0], ["Ca", "4c", 0.25, 0.25, 0.25], ["Ge", "16e", 0.6142, 0.6142, 0.6142]], "relaxed_in": "r²SCAN", "starting_structure": "a calculated one from the Alexandria database"}, "ground_state": {"method": "r²SCAN", "program": "dft", "energy_above_hull_meV_per_atom": 197, "magnetic_order": "none"}, "notes_on_the_results": {"notes": ["HSE06 puts the conduction bottom at L, so the electrons' masses may differ from these.", "The gap of these bands, 0.12 eV, is well under HSE06's with spin–orbit coupling, 0.26, so a light band's mass is probably too light.", "The remaining notes are on the crystal's structure and ground state.", "In r²SCAN, a gap as narrow as this crystal's is often half the real one, or less."], "on_the_method": {"known_error": "These bands' gap is far from HSE06's, which our tests don't cover, and a light band's mass can then be off by a factor of two or more."}}, "run_times": {"this_property": ["r²SCAN single point with band energies, 5 runs (6 atoms): from 9 s (6×6×6 k-mesh, bands at 20 k-points) to 27 s (7×7×7 k-mesh, bands at 257 k-points) on 4 vCPUs (Intel Xeon), summing to 89 s.", "r²SCAN single point with band energies, 2 runs (6 atoms, 7×7×7 k-mesh, bands at 320 k-points): 10 to 11 s each on 16 vCPUs.", "BoltzTraP2, band interpolation and Boltzmann transport (6 atoms, 4 bands, 601 irreducible k-points): 14 s on 4 vCPUs (Intel Xeon).", "Together these used 12 vCPU-minutes."]}}